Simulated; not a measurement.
{"formula": "LaPdSb", "space_group": "P6_3/mmc", "property": "relaxed structure and formation energy", "method": {"name": "r²SCAN+rVV10", "program": "dft", "known_error": "On compounds with a large volume per atom in our tests, it missed measured formation enthalpies by 0.06 eV per atom and volumes by 1.7% on average."}, "notes": ["A learned potential took the relaxation's first steps, and DFT finished it. No distortion of lower symmetry was looked for, except any that an order of spins or orbitals brings, so the crystal may be unstable against one.", "The values with spin–orbit coupling rest on a further run, with no atom moved. All the others leave it out.", "The hull is built from a list of measured and predicted phases of these elements, in the same method. Most of those were relaxed by a learned potential and then loosely by DFT, which in a few left the potential's cell as it was.", "In our tests the cohesive energies of 22 transition metals missed by 0.4 eV per atom on average, and a compound carries its elements' errors in proportion.", "The states at the Fermi level are averaged over about 0.1 eV."], "values": {"formation_energy_eV_per_atom": -1.263, "energy_above_hull_meV_per_atom": 0, "cohesive_energy_eV_per_atom": 5.09, "band_gap_eV": 0.0, "states_at_fermi_level_per_eV_per_atom": 0.18, "unenhanced_sommerfeld_coefficient_mJ_per_K2_per_mol_of_atoms": 0.43, "density_g_per_cm3": 8.07, "volume_Å3_per_atom": 25.19, "magnetic_order": "none", "formation_energy_with_spin_orbit_eV_per_atom": -1.261, "band_gap_with_spin_orbit_eV": 0.0, "states_at_fermi_level_with_spin_orbit_per_eV_per_atom": 0.18, "dimensions_of_bonding": 3, "is_polar": false, "nearest_neighbours_Å": {"Pd–Sb": 2.66, "La–Pd": 3.36}, "neighbours": {"La": "6 Pd at 3.36 Å and 6 Sb at 3.36 Å", "Pd": "3 Sb at 2.66 Å and 6 La at 3.36 Å", "Sb": "3 Pd at 2.66 Å and 6 La at 3.36 Å"}, "lowest_mixture_of_other_formulas": [{"formula": "La3Pd7Sb4", "space_group": "C2/m", "share_of_atoms": 0.448, "formation_energy_eV_per_atom": -0.961, "structure_is_from": "Alexandria"}, {"formula": "LaSb", "space_group": "Fm-3m", "share_of_atoms": 0.402, "formation_energy_eV_per_atom": -1.52, "structure_is_from": "the Materials Project"}, {"formula": "La8Pd24Sb", "space_group": "Pm-3m", "share_of_atoms": 0.151, "formation_energy_eV_per_atom": -0.851, "structure_is_by_analogy": true}], "energy_above_that_mixture_meV_per_atom": -95}, "structure": {"cell": {"a": 4.612, "c": 8.206}, "sites": [["La", "2a", 0, 0, 0], ["Pd", "2c", "1/3", "2/3", 0.25], ["Sb", "2d", "1/3", "2/3", 0.75]], "relaxed_in": "r²SCAN+rVV10", "before_relaxation": {"source": "a calculated one from the Materials Project", "space_group": "P6_3/mmc", "cell": {"a": 4.622, "c": 8.292}, "sites": [["La", "2a", 0, 0, 0], ["Pd", "2c", "1/3", "2/3", 0.25], ["Sb", "2d", "1/3", "2/3", 0.75]]}}, "notes_on_the_results": {"notes": ["The formation energy is relative to double hcp La, fcc Pd (ferromagnetic in r²SCAN+rVV10, unlike the real metal; the moments lower it by about 10 meV per atom) and rhombohedral Sb.", "Another structure of this formula, one from the Materials Project in space group P6_3mc, lies 1 meV per atom below the crystal, which counts as a tie, and has nearly the same volume.", "The relaxed crystal is itself among the listed phases, one from the Materials Project, and the Materials Project or the COD lists a sample in its space group.", "No lower state came from starting with parallel spins.", "It has no gap, as the valence and conduction bands overlap, by at least 0.34 eV.", "With spin–orbit coupling it has no gap, as the valence and conduction bands overlap by at least 0.29 eV. Without it there is none, as they overlap by at least 0.34 eV. The two overlaps come from different k-points, so a change in them needn't all be the coupling's."]}, "run_times": {"relaxation_and_ground_state": ["r²SCAN+rVV10 single point, 5 runs (6 atoms): from 8 s (726 k-points) to 36 s (320 k-points, spin-polarised, light settings) on 4 vCPUs, summing to 85 s.", "r²SCAN+rVV10 relaxation (6 atoms, 320 k-points, 5 steps): 1.7 min on 4 vCPUs (Intel Xeon).", "r²SCAN+rVV10 single point with band energies, 2 runs (6 atoms, 405 k-points): 6 s (bands at 17 k-points) and 12 s (bands at 128 k-points) on 4 vCPUs (AMD EPYC).", "r²SCAN+rVV10 single point with band energies (6 atoms, 405 k-points, bands at 382 k-points): 14 s on 16 vCPUs (Intel Xeon).", "r²SCAN+rVV10 single point with density of states (6 atoms, 196 k-points, 1,568-point k-mesh for the density of states): 26 s on 4 vCPUs (Intel Xeon).", "r²SCAN+rVV10+SOC single point with density of states (6 atoms, 196 k-points, 1,568-point k-mesh for the density of states): 2.7 min on 4 vCPUs (AMD EPYC).", "r²SCAN+rVV10+SOC single point with band energies (6 atoms, 196 k-points, bands at 10 k-points): 2.1 min on 4 vCPUs (Intel Xeon Platinum 8259CL).", "Together these used 38 vCPU-minutes."]}}